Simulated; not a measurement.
{"defect": "a vacancy of O", "place": "4.1 Å from the electrode's outer plane at interface 2, in the monoclinic HfO₂", "stack": "monoclinic HfO₂(010) between Mo(110) electrodes", "series": ["A vacancy of O (4-fold in the interior), in a stack of monoclinic HfO₂(010) between Mo(110) electrodes, by its depth"], "model": "The clean cell has 243 atoms and an area of 107 Å², with sides of 10.6 and 10.2 Å. It repeats the electrode and the oxide with no vacuum, so it's a shorted capacitor with two interfaces, whose outer planes of metal are 21.0 Å apart. The electrode is 5 atomic planes of bcc Mo(110). It's strained by +2.5% and −1.0% in the plane, to fit the oxide, which has r²SCAN's lattice. The oxide has its exact formula, with no further oxygen for the electrode. From interface 1 to 2, its planes of 8 cations have 8, 16, 16, 16, 16, 16, 16 and 8 O atoms before, between and after them. The learned potential PET-MAD annealed its faces from 2200 K, with springs that kept the electrode whole and the layers from mixing. r²SCAN took the lowest of 3 such stacks, tried 14 local disturbances on it (none of the last round lowered it by over 0.06 eV), and relaxed its atoms and period. It is one model, and a real interface has many structures.", "method": "Plane-wave PAW DFT, with waves that fade out about a cutoff of 510 eV and end at 561, a shifted 2×2×1 k-mesh and 0.2 eV of Gaussian smearing, extrapolated to none. The meta-GGA r²SCAN and the screened hybrid HSE06 each relaxed all the atoms, and the meta-GGA LAK is a single point on r²SCAN's structures. Each functional's last run had a search for lower electronic states, and a free spin unless a note says otherwise. A hybrid gives the oxide the widest gap of these, and is the least suited to the metal. The learned potential PET-MAD relaxed 11 starts at this site. r²SCAN relaxed 2 of the resulting forms and the unrelaxed site, and then the lowest with its ions moved as for a higher and a lower charge. HSE06 began from r²SCAN's lowest, from any near rival of another charge, from the unrelaxed site, and with those moves if a level lay near the Fermi level. Before r²SCAN's lowest form was chosen, another learned potential relaxed 64 distortions of the best so far, which gave no new form to try. The lattice is the clean stack's. Every formation energy includes r²SCAN's step to a 4×4×1 mesh, which is +0.00 eV. The oxide's band edges are its bulk's in the same functional, lined up by the potential at its inner atoms. The cell is neutral, so any charge on the defect comes from the electrodes, whose Fermi level sets it. Every value is for this cell's 9.4 × 10¹³ defects per cm², with no correction to a lone defect. Inside the oxide that density favours smaller charges, lowers a positive defect's levels and raises a negative one's. No value has vibrations or temperature.", "known_errors": "Against 10 measured barriers for electrons, in stacks with stoichiometric interfaces, HSE06 was 1.34 eV off on average (42% of their size), mostly too low. That failed our check, as it did no better between like cases than predicting no change. Against 8 measured barriers for electrons, in stacks with oxidised interfaces, HSE06 was 0.80 eV off on average (25% of their size), mostly too low. That failed our check, as it did no better between like cases than predicting no change. A defect's shift of the barrier had the measured sign in 9 of 9 cases in HSE06, as a median over sites, though 7 of those medians were under 0.1 eV. No formation energy or size of a shift was checked. Where this model's barriers differ from a real gate's, a defect inside the oxide can take another charge there, and its energy differs by about its charge times that. In r²SCAN, doubling the cell's area (at one k-point) lowered the formation energies of charged defects inside the oxide by 0.07 to 0.21 eV in HfO₂ (four cases, averaging 3.5% of their mean size) and by 0.4 to 0.5 eV in SiO₂ (three, 23%). It moved two in amorphous Al₂O₃ by −0.1 and +0.7 eV, the second of which had rebuilt the small cell's glass, and two at an interface by up to 0.06 eV. A harder search, from other random starts, agreed within 0.02 eV in 22 of 23 sampled cases, and lowered one O vacancy in a glass by 1.4 eV (23%). Both used only PET-MAD. Further starts from another learned potential lowered 5 of 50 cases by over 0.1 eV, by a median of 0.4 eV (19%) and up to 4.8, and the method says whether this case had those. No search annealed, so a lower form can still be missed, above all in a glass.", "notes": ["It's only metastable here: a relaxation in which the vacancy hopped or its surroundings rebonded gave a lower formation energy, of about 4.93 eV in r²SCAN."], "conventions": "A formation energy exchanges atoms with O₂ molecules. Edges and peaks count from the Fermi level, and the near atoms' places from the defect, with z rising through the oxide from interface 1 to 2. The barrier runs from the Fermi level to the oxide's conduction edge, and HSE06's is for its own relaxed stack. The bands' shift fades towards a far electrode because the two are shorted. The barrier's shift follows that of the bands back to the nearer interface, and a positive one raises the electrode's effective work function. A peak is one in the density of Kohn–Sham states on the oxide's atoms near the defect, between −5 and +2.8 eV, and isn't a charge transition level. An orbital of both spins that lay wholly on those atoms would count as two states. The energy of moving this site's O atom elsewhere is the vacancy's formation energy plus that of the O in its new place, in a separate cell with r²SCAN's structure, so the two don't interact. A negative scavenging energy means that the electrode's interior would take it. An O that is added at the interface often takes another's site and pushes that one along it or into the oxide, so its energy depends on this model's structure.", "the_site_in_the_clean_stack_in_r²SCAN": [{"atom": "O217", "bonds_angstrom": ["Hf 2.12", "Hf 2.17", "Hf 2.21", "Hf 2.40"], "bader_charge": -1.38}], "formation_energy_eV": {"HSE06": 6.22, "LAK": 6.44, "r²SCAN": 6.48}, "scavenging_energies_eV": {"between the electrode's inner atoms": {"HSE06": 5.74, "LAK": 5.82, "r²SCAN": 5.7}}, "moving_its_O_to_the_nearer_interface_eV": {"HSE06": 1.5, "LAK": 1.5, "r²SCAN": 1.55}, "electron_barrier_of_the_clean_interface_eV": {"HSE06": 1.49, "LAK": 1.28, "r²SCAN": 1.14}, "shift_of_that_barrier_eV": {"HSE06": 0.01, "LAK": 0.04, "r²SCAN": 0.03}, "agreement_of_the_functionals": {"formation_energy": "the same sign in all, with a spread of 0.26 eV, or 4% of its mean size", "shift_of_the_barrier": "within 0.02 eV of zero in some, with a spread of 0.03 eV"}, "relaxed_structure": {"HSE06": {"bonds_angstrom": {"Hf205": {"O213": 2.02, "O189": 2.04, "O194": 2.15, "O199": 2.2, "O200": 2.2, "O220": 2.24}, "Hf211": {"O227": 2.03, "O203": 2.06, "O199": 2.13, "O221": 2.2, "O214": 2.2, "O195": 2.22}, "Hf231": {"O239": 2.06, "O227": 2.07, "O220": 2.15, "O215": 2.16, "O242": 2.32}, "Hf233": {"O225": 1.99, "O221": 2.04, "O236": 2.09, "O242": 2.11}}, "distances_across_the_vacancy_angstrom": {"Hf211–Hf231": {"now": 3.3, "clean": 3.35}, "Hf205–Hf231": {"now": 3.4, "clean": 3.44}, "Hf211–Hf233": {"now": 3.57, "clean": 3.52}, "Hf205–Hf211": {"now": 3.51, "clean": 3.54}, "Hf231–Hf233": {"now": 3.69, "clean": 3.67}, "Hf205–Hf233": {"now": 4.29, "clean": 4.19}}, "largest_move_of_a_host_atom_angstrom": {"within 5 Å": 0.09, "beyond": 0.03}, "near_atoms_angstrom": {"Hf205": [1.38, 0.81, -1.4], "Hf211": [-1.3, -1.41, -0.94], "Hf231": [1.2, -1.35, 1.21], "O199": [-0.03, -0.54, -2.41], "O227": [-0.53, -2.36, 0.69], "Hf233": [-1.6, 1.01, 1.67], "O221": [-2.59, -0.09, 0.26], "O220": [2.62, -0.07, 0.25], "O242": [-0.01, 0.02, 2.64], "O225": [-0.95, 2.46, 0.47], "O213": [1.48, 2.59, -0.45], "O215": [2.2, -2.44, -0.36], "O240": [1.91, 2.04, 2.0], "O201": [-2.1, 1.82, -2.03], "O189": [0.56, 1.85, -2.96], "O194": [2.63, -0.56, -2.49], "O195": [-2.68, -0.57, -2.47], "O203": [-1.22, -3.2, -1.96], "O214": [-3.1, -2.49, -0.27], "O239": [1.51, -3.22, 2.01], "O200": [3.28, 1.8, -1.95], "O236": [-3.05, 2.37, 2.33]}}, "r²SCAN": {"bonds_angstrom": {"Hf205": {"O213": 2.02, "O189": 2.04, "O194": 2.15, "O199": 2.2, "O200": 2.21, "O220": 2.23}, "Hf211": {"O227": 2.03, "O203": 2.05, "O199": 2.12, "O221": 2.2, "O214": 2.21, "O195": 2.21}, "Hf231": {"O239": 2.06, "O227": 2.08, "O220": 2.14, "O215": 2.17, "O242": 2.27}, "Hf233": {"O225": 1.99, "O221": 2.04, "O236": 2.1, "O242": 2.1}}, "distances_across_the_vacancy_angstrom": {"Hf211–Hf231": {"now": 3.29, "clean": 3.36}, "Hf205–Hf231": {"now": 3.39, "clean": 3.44}, "Hf211–Hf233": {"now": 3.56, "clean": 3.49}, "Hf205–Hf211": {"now": 3.52, "clean": 3.54}, "Hf231–Hf233": {"now": 3.67, "clean": 3.63}, "Hf205–Hf233": {"now": 4.27, "clean": 4.15}}, "largest_move_of_a_host_atom_angstrom": {"within 5 Å": 0.11, "beyond": 0.04}}}, "other_minima_without_the_electronic_search": {"HSE06": [{"eV_higher": 0.33}]}, "electrons": {"HSE06": {"oxide_edges_nearest_the_defect_in_the_clean_stack_eV": {"valence": -4.2, "conduction": 1.48}, "those_edges_as_the_layer_of_defects_shifts_them_eV": {"valence": -4.2, "conduction": 1.48}, "peaks_that_it_adds_in_that_gap": [{"eV": -0.9, "state": "filled", "states_on_the_near_atoms": 1.7, "mostly_on": ["Hf205", "Hf231", "Hf211"]}], "bader_electrons_gained_by_the_electrode": 0.0, "bader_charges": {"Hf205": 2.46, "Hf211": 2.42, "Hf231": 2.0, "Hf233": 2.35}, "their_changes_from_the_clean_stack": {"Hf205": -0.3, "Hf211": -0.35, "Hf231": -0.51, "Hf233": -0.11}, "spin_on_the_near_atoms_muB": 0.0, "shift_of_the_oxide's_bands_eV_by_distance_from_that_interface": {"5 Å": 0.0, "8 Å": 0.01, "11 Å": 0.01, "14 Å": 0.0, "17 Å": 0.0}}, "LAK": {"oxide_edges_nearest_the_defect_in_the_clean_stack_eV": {"valence": -3.53, "conduction": 1.28}, "those_edges_as_the_layer_of_defects_shifts_them_eV": {"valence": -3.52, "conduction": 1.28}, "peaks_that_it_adds_in_that_gap": [{"eV": -0.69, "state": "filled", "states_on_the_near_atoms": 1.7, "mostly_on": ["Hf205", "Hf231", "Hf211"]}], "bader_electrons_gained_by_the_electrode": 0.03, "bader_charges": {"Hf205": 2.47, "Hf211": 2.42, "Hf231": 1.99, "Hf233": 2.37}, "their_changes_from_the_clean_stack": {"Hf205": -0.3, "Hf211": -0.36, "Hf231": -0.53, "Hf233": -0.1}, "spin_on_the_near_atoms_muB": 0.0, "shift_of_the_oxide's_bands_eV_by_distance_from_that_interface": {"5 Å": 0.01, "8 Å": 0.02, "11 Å": 0.02, "14 Å": 0.01, "17 Å": 0.01}}, "r²SCAN": {"oxide_edges_nearest_the_defect_in_the_clean_stack_eV": {"valence": -3.45, "conduction": 1.14}, "those_edges_as_the_layer_of_defects_shifts_them_eV": {"valence": -3.44, "conduction": 1.14}, "peaks_that_it_adds_in_that_gap": [{"eV": -0.61, "state": "filled", "states_on_the_near_atoms": 1.6, "mostly_on": ["Hf205", "Hf231", "Hf211"]}], "bader_electrons_gained_by_the_electrode": 0.03, "bader_charges": {"Hf205": 2.42, "Hf211": 2.37, "Hf231": 1.99, "Hf233": 2.29}, "their_changes_from_the_clean_stack": {"Hf205": -0.3, "Hf211": -0.36, "Hf231": -0.47, "Hf233": -0.12}, "spin_on_the_near_atoms_muB": 0.0, "shift_of_the_oxide's_bands_eV_by_distance_from_that_interface": {"5 Å": 0.01, "8 Å": 0.02, "11 Å": 0.01, "14 Å": 0.01, "17 Å": 0.0}}}, "run_times": ["search of the defect's forms with the learned potential PET-MAD, 3 runs (242 to 244 atoms): 154 to 276 s each on 16 vCPUs (AMD EPYC, Intel Xeon).", "relaxation with r²SCAN, 18 runs (243 to 244 atoms): 127 to 1,139 s each on 16 vCPUs (AMD EPYC, Intel Xeon).", "single point with r²SCAN, 8 runs (242 to 244 atoms): 264 to 2,060 s each on 32 vCPUs (AMD EPYC, AMD EPYC 9755, Intel Xeon).", "relaxation with r²SCAN, 5 runs (242 atoms): 389 to 2,696 s each on 32 vCPUs (AMD EPYC, Intel Xeon).", "relaxations with a learned potential, and not DFT, 3 runs (242 to 244 atoms): 8 to 13 s each on one shared H100.", "single point with HSE06, 4 runs (243 to 244 atoms): 216 to 272 s each on one H200.", "relaxation with HSE06 (243 atoms): 44 s on one H100.", "relaxation with HSE06, 3 runs (242 atoms): 3,160 to 3,840 s each on 60 vCPUs (AMD EPYC, Intel Xeon).", "run in the DFT code that needed a larger machine, 2 runs (242 atoms): 2,293 to 2,872 s each on 60 vCPUs (AMD EPYC).", "single point with HSE06, 2 runs (242 atoms): 212 to 221 s each on one H100.", "single point with LAK, 4 runs (242 to 244 atoms): 887 to 1,873 s each on 32 vCPUs (AMD EPYC, Intel Xeon).", "survey of an interstitial's places with the learned potential PET-MAD, 2 runs (244 atoms): 65 to 165 s each on 16 vCPUs (AMD EPYC, Intel Xeon).", "single point with PBEsol, 3 runs (243 to 244 atoms): 430 to 911 s each on 32 vCPUs (AMD EPYC)."]}